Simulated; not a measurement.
{"formula": "Sc2Ni4AlSi3", "space_group": "P-4m2", "property": "plasma frequency and Fermi velocity", "method": {"name": "r²SCAN", "program": "The DFT code and BoltzTraP2 26.3.1", "known_error": "In our tests on 28 metals, its plasma frequencies missed the measured ones by 13% in the median and were mostly too high, most of all in the magnets Fe and FeSn, at 1.7 and 2.6 times the measured."}, "notes": ["BoltzTraP2 interpolated the bands from 910 irreducible k-points. The sums over the Fermi surface are at 300 K, without spin–orbit coupling. The plasma frequency is Drude's, unscreened. All electrons are taken to have one mean free path λ, which isn't calculated. Correlations that make electrons heavier are left out."], "values": {"plasma_frequency_eV": 4.68, "rms_fermi_velocity_1e5_m_per_s": 4.59, "resistivity_times_mean_free_path_1e-16_ohm_m2": 10.7, "lowest_plasma_frequency_eV": 3.98, "highest_plasma_frequency_eV": 4.99, "resistivity_times_mean_free_path_along_best_axis_1e-16_ohm_m2": 9.19, "resistivity_times_mean_free_path_along_worst_axis_1e-16_ohm_m2": 15.9}, "structure": {"cell": {"a": 3.798, "c": 9.639}, "sites": [["Sc", "2g", 0, 0.5, 0.2464], ["Ni", "1a", 0, 0, 0], ["Ni", "1b", 0.5, 0.5, 0], ["Ni", "2g", 0, 0.5, 0.6404], ["Al", "1c", 0.5, 0.5, 0.5], ["Si", "1d", 0, 0, 0.5], ["Si", "2g", 0, 0.5, 0.8689]], "relaxed_in": "r²SCAN", "starting_structure": "a calculated one from the Alexandria database"}, "ground_state": {"method": "r²SCAN", "program": "dft", "energy_above_hull_meV_per_atom": 34, "magnetic_order": "none"}, "notes_on_the_results": {"notes": ["The plasma frequency is 4.99 eV in the ab plane and 3.98 along c, with a root mean square of 4.68. On their own k-mesh, these sums have 0.55 states per eV and atom at the Fermi level.", "The resistivity times λ is 9.19 × 10⁻¹⁶ Ω m² in the ab plane and 15.9 along c, with a harmonic mean of 10.7."]}, "run_times": {"this_property": ["r²SCAN single point with band energies (10 atoms, 324 k-points, bands at 72 k-points): 22 s on 4 vCPUs (AMD EPYC).", "r²SCAN single point with band energies, 7 runs (10 atoms, 324 k-points): from 12 s (bands at 147 k-points) to 29 s (bands at 320 k-points) on 16 vCPUs (AMD EPYC), summing to 2.1 min.", "BoltzTraP2, band interpolation and Boltzmann transport, 4 runs (10 atoms, 7 bands): from 5 s (72 irreducible k-points) to 10 s (910 irreducible k-points) on 4 vCPUs (AMD EPYC), summing to 27 s.", "Together these used 37 vCPU-minutes."]}}